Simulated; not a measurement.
{"formula": "Hf3TiC2As2", "space_group": "P3m1", "property": "orbital make-up of the electronic states", "method": {"name": "r²SCAN, with Löwdin's projections of the states", "program": "our DFT code", "known_error": "In our tests on 61 crystals, our DFT code and VASP agreed within 0.05 eV on a centre and 1 point on a share nine times in ten, but another choice of orbitals often changes a share by 10 to 60% of itself, and typically moves a centre by 0.1 eV, or by 0.3 for an early metal's d and 0.7 for a metal's p."}, "notes": ["Our DFT code projects the states on free atoms' orbitals, made orthogonal by Löwdin's method, and our own script averages over energy, so counts and shares are approximate.", "A shell's centre is the mean energy of the middle 80% of its filled states, over all its element's atoms, and its marks are the means around their 10% and 90% points. Its count includes its share of the bonds, so a formally empty shell has one too.", "Energies are from the Fermi level, and states are counted down to −17 eV. A shell may have gaps between its marks, so its centre is a mean and needn't be a level. Weight in a distant band can pull a mark far out, and the centre too.", "Densities of states are of both spins, and are converged to about 5%, except beside narrow peaks and in dips. Those at the Fermi level are averaged over about 0.1 eV, so beside a steep edge they take in its tail.", "The rest of the states lies in shells that aren't named, such as most elements' outer s, or in no orbital, as between the atoms. Most metals' empty p shells aren't projected on, so their neighbours' counts and shares take in part of that weight.", "These states are calculated without spin–orbit coupling, which would split Hf 5d."], "structure": {"cell": {"a": 3.401, "c": 12.158}, "sites": [["Hf", "1a", 0, 0, 0], ["Hf", "1a", 0, 0, 0.3072], ["Hf", "1b", "1/3", "2/3", 0.5118], ["Ti", "1b", "1/3", "2/3", 0.8064], ["C", "1c", "2/3", "1/3", 0.4094], ["C", "1c", "2/3", "1/3", 0.9006], ["As", "1a", 0, 0, 0.6667], ["As", "1b", "1/3", "2/3", 0.1538]], "relaxed_in": "r²SCAN", "starting_structure": "a calculated one from the Open Quantum Materials Database"}, "values": {"filled_shells": {"Hf 5d": {"electrons_per_atom": 2.9, "centre_eV": null, "lower_mark_eV": null, "upper_mark_eV": -0.6}, "Ti 3d": {"electrons_per_atom": 2.8, "centre_eV": -2.43, "lower_mark_eV": null, "upper_mark_eV": -0.3}, "C 2p": {"electrons_per_atom": 3.4, "centre_eV": -3.37, "lower_mark_eV": -5.2, "upper_mark_eV": -2.2}, "As 4s": {"electrons_per_atom": 1.5, "centre_eV": -11.22, "lower_mark_eV": -12.5, "upper_mark_eV": -8.5}, "As 4p": {"electrons_per_atom": 3.8, "centre_eV": -3.2, "lower_mark_eV": -5.4, "upper_mark_eV": -0.9}}, "states_at_the_fermi_level_per_eV_per_atom": 0.53, "mean_states_per_eV_per_atom_in_ranges_from_the_fermi_level": {"−1.5 to 0 eV": 0.35, "−0.3 to 0 eV": 0.49, "0 to 0.3 eV": 0.46, "0 to 1.5 eV": 0.3}, "shares_at_the_fermi_level_percent": {"Hf 5d": 50, "Ti 3d": 28, "As 4p": 13, "C 2p": 5, "As 4s": 1, "the rest": 3}, "states_at_the_fermi_level_per_eV_per_atom_of_its_element": {"Hf 5d": 0.71, "Ti 3d": 1.19, "C 2p": 0.11, "As 4s": 0.012, "As 4p": 0.27}}, "ground_state": {"method": "r²SCAN", "program": "our DFT code", "energy_above_hull_meV_per_atom": 39, "magnetic_order": "none"}, "notes_on_the_results": {"notes": ["Part of Hf 5d lies far down, among the s bands, which pull its lower mark down to −9.8 eV, and can pull its centre too, which comes out at −3.56 eV, so neither is given as a value.", "Part of Ti 3d lies far down, among the s bands, which pull its lower mark down to −6.7 eV, so that isn't given as a value.", "Within 1.5 eV of the Fermi level the density of states, per eV and atom and averaged over about 0.1 eV, is highest (0.54) at +0.05 eV. It stays above half of that from −0.93 to +0.42 eV. Within 1.5 eV of the Fermi level it is lowest (0.12) at +0.80 eV."]}, "run_times": {"this_property": ["Our DFT code, r²SCAN single point with density of states (8 atoms, 432 k-points, 2,904-point k-mesh for the density of states): 34 s on 16 vCPUs (AMD EPYC)."]}}